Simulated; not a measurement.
{"material": "amorphous Zr₅₀Mo₂₈Ni₁₂B₁₀", "family": "amorphous metals", "design": {"base": "Zr", "second": "B", "second_percent": 10, "third": "Ni", "third_percent": 12, "fourth": "Mo", "fourth_percent": 28}, "nominal_atomic_percent": {"B": 10.0, "Mo": 28.0, "Ni": 12.0, "Zr": 50.0}, "method": "The learned potential PET-MAD-S 1.6 cooled 6 melts of about 100 atoms (starting temperature 4000 to 4300 K) at 110 to 120 K/ps, with its pressure corrected to DFT's, to 45% of their starting temperature, and then to 300 K in a few ps. r²SCAN then relaxed each glass's atoms and volume at 0 K. So fast a quench leaves more disorder than a real glass has, and the composition may really crystallise or unmix. VASP then calculated the cells in r²SCAN at one k-point, without spin. A cell counts as relaxed if no force is over 0.15 eV/Å. For the moduli, our DFT code relaxed the atoms of each cell further, to a tolerance of 0.01 eV/Å, in r²SCAN at one k-point, at VASP's volume and with spin treated as in VASP. In the cells that gave moduli, atoms moved by up to 0.25 Å, so some of the moduli are of a slightly different structure from the other values'. Our DFT code then relaxed the atoms again under each of six strains, at ±1%. A cell gives no moduli if an atom then moves by over 0.15 Å. The cells that stay elastic may be stiffer than the others. A standard error from two or three cells can be far too small. One k-point is coarse for a metal, so a finer mesh could move the moduli either way. The moduli are Voigt's averages, an upper bound. Neighbours are counted within the mean of their solid-angle shells (but within 0.4 Å of the sum of their covalent radii for a pair of B or P with B, Si, P or Ge), and their means are over the atoms. The mean bond length averages each kind of bond's median. In the list of neighbours alone, the pairs of Zr with any metal are instead counted up to the first minimum in each pair's radial distribution function, pooled over our metallic glasses: 4.04 Å for Mo–Zr, 3.74 Å for Ni–Zr and 4.18 Å for Zr–Zr. Those minima are broad, and cutoffs that were 0.1 Å shorter would lower the count around Zr by 2%. The longest of those pairs needn't touch. The solid-angle shells leave out a large atom's furthest neighbours, so the mean coordination number is under this list's average of 13.2, and the mean bond length is shorter than it would be over this list's pairs. Counts up to those minima weren't in the check against measurements. The formation energy is from the elements' crystals and molecules, whose runs had their own cutoff and k-meshes, with no correction.", "check_against_measurements": {"summary": "Against measurements on amorphous metals, this method's mean error, and its root-mean-square error in a change, were: density 3% high and 9% (31 cases); Young's modulus 9% low and 17% (58 cases, and 2 with no value). Over amorphous materials of all sorts, they were 1% high and 2% for 50 bond lengths, and 1% high and 13% for 53 coordination numbers. No formation energy or thermal conductivity was compared. Magnetisations were compared almost only for alloys rich in Fe, Co and Ni. The spins start parallel, so a dilute alloy can keep a moment here and really be no ferromagnet, as Co₄₅Y₅₅ did, with 0.12 T. Moduli for which DFT relaxed the atoms under strain, as here, weren't compared with measurements. In those that were, a learned potential proposed how the atoms shift, which relaxes them less fully, and so gives stiffer values. So this record's method is probably further below measured moduli, on average, than that comparison shows.", "properties": {"density": {"bar": "missed, with an error in a change of 9%, against a bar of 5.5% and 80% for predicting no change", "least_change_taken_as_resolved": "10%"}, "Young's modulus": {"bar": "unchecked", "least_change_taken_as_resolved": "22%"}}}, "density_g_per_cm3": {"mean": 7.488, "standard_error": 0.01, "cells": 6}, "youngs_modulus_gpa": {"mean": 81.66, "standard_error": 4.998, "cells": 3}, "mean_coordination": {"mean": 12.117, "standard_error": 0.028, "cells": 6}, "mean_bond_length_angstrom": {"mean": 2.946, "standard_error": 0.002, "cells": 6}, "formation_energy_ev_per_atom": {"mean": -0.028, "standard_error": 0.004, "cells": 6}, "reuss_lower_bound_on_youngs_modulus_gpa": 73.734, "neighbours": {"B": {"B": {"number": 0.167, "median_distance_angstrom": 1.803}, "Mo": {"number": 2.517, "median_distance_angstrom": 2.33}, "Ni": {"number": 0.667, "median_distance_angstrom": 2.111}, "Zr": {"number": 4.9, "median_distance_angstrom": 2.56}}, "Mo": {"B": {"number": 0.899, "median_distance_angstrom": 2.33}, "Mo": {"number": 3.083, "median_distance_angstrom": 2.827}, "Ni": {"number": 1.042, "median_distance_angstrom": 2.706}, "Zr": {"number": 7.821, "median_distance_angstrom": 3.066}}, "Ni": {"B": {"number": 0.556, "median_distance_angstrom": 2.111}, "Mo": {"number": 2.431, "median_distance_angstrom": 2.706}, "Ni": {"number": 0.889, "median_distance_angstrom": 2.635}, "Zr": {"number": 6.667, "median_distance_angstrom": 2.768}}, "Zr": {"B": {"number": 0.98, "median_distance_angstrom": 2.56}, "Mo": {"number": 4.38, "median_distance_angstrom": 3.066}, "Ni": {"number": 1.6, "median_distance_angstrom": 2.768}, "Zr": {"number": 8.047, "median_distance_angstrom": 3.293}}}, "notes_on_the_results": {"remarks": ["Cell 4 gave no elastic constants. An atom moved by over 0.15 Å under a strain of 1%, which doesn't count as elastic.", "Cell 5 gave no elastic constants. An atom moved by over 0.15 Å under a strain of 1%, which doesn't count as elastic.", "Cell 6 gave no elastic constants. An atom moved by over 0.15 Å under a strain of 1%, which doesn't count as elastic."]}, "run_times": ["tight r²SCAN relaxation in our DFT code, 6 runs (100 atoms): 47 to 188 s each on 16 vCPUs (AMD EPYC, Intel Xeon).", "r²SCAN relaxations in our DFT code at a strain of each sign, 24 runs (100 atoms): 84 to 333 s each on 16 vCPUs (AMD EPYC, Intel Xeon)."]}